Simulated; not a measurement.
{"formula": "Ga3AlAs4", "space_group": "P-43m", "property": "a calculation that gave no result", "of": {"calculation": "a search for hops in a learned potential", "settings": {"ion": "As", "by": "interstitial"}}, "method": {"name": "a search for hops in a learned potential, for the crystal as relaxed in r²SCAN", "program": "UPET 0.3.1, and the DFT code"}, "notes": ["The remaining notes are on the crystal's structure and ground state.", "The gap in r²SCAN is typically 20 to 30% too narrow, by our tests."], "structure": {"cell": {"a": 5.671}, "sites": [["Ga", "3c", 0, 0.5, 0.5], ["Al", "1a", 0, 0, 0], ["As", "4e", 0.2498, 0.2498, 0.2498]], "relaxed_in": "r²SCAN", "starting_structure": "an ordered model of a disordered alloy, made by putting other elements into a structure from the Materials Project or the Crystallography Open Database and relaxing it with the learned potential PET-OMat"}, "ground_state": {"method": "r²SCAN", "program": "dft", "energy_above_hull_meV_per_atom": 3, "magnetic_order": "none"}, "notes_on_the_results": {"notes": ["No barrier is given for interstitial As, since the search in the learned potential failed to reach the saddle of a hop that may decide the barrier, and a second search, in PET-OMat, gave no sound path either. So DFT had no sound path to calculate. The search ran in the learned potential PET-MAD, in a supercell of 64 atoms that repeats every 11.3 Å, with the crystal's lattice held. The interstitial and its saddles were then relaxed again in a cell of 256 atoms (19.6 Å), whose energies are given. The potential has no notion of charge. The interstitial can rest in several forms. Form A is a pair of As atoms 2.37 Å apart that share one As site. Form B, which is 0.04 eV higher, is at (0.20, 0.38, 0.62), with 1 Ga at 2.29 Å and 2 As at 2.43 Å (1 atom of Ga has moved 1.0 Å). Form C, which is 0.09 eV higher, is at (0.10, 0.29, 0.62), with 1 Ga at 2.30 Å and 2 As at 2.44 Å. Form D, which is 0.36 eV higher, is a pair of As atoms 2.35 Å apart that share one As site. Energies are counted from the interstitial's lowest form. The interstitial's lowest hops are one from form A to form A, of 1.86 Å along ⟨110⟩, with its saddle at 0.33 eV; one from form A to form C, in which 2 atoms move together, by 1.45 and 1.29 Å, at 0.46 eV; one from form B to form D, in which 2 atoms move together, by 1.45 and 1.27 Å, at 0.56 eV; one from form C to form D, in which 2 atoms move together, by 1.90 and 1.27 Å, at 0.57 eV; one from form D to form D, of 1.89 Å along ⟨110⟩, at 0.59 eV. Of 29 candidate hops, 14 were followed to a saddle, and 6 of those proved to be several hops in a row. As the potential relaxes them, without DFT, the hops that it followed to a saddle cross the crystal in all three directions at 0.96 eV, which is at best an upper limit. That figure doesn't count as a value. As the potential relaxes it, a form of the interstitial has equivalent places 0.7 Å apart, which the search counts as one. No saddle was sought for the step between them, so if the path needs that step, the barrier may be higher. Halfway along, and roughly relaxed by the potential in the smaller cell, one hop whose saddle wasn't reached lies at 0.64 eV. The search broke down there, so that is no result. Its band had its highest image at 20.61 eV when given up, which is no result either. The search was then repeated with PET-OMat as the potential. As the potential relaxes them, without DFT, the hops that it followed to a saddle cross the crystal in all three directions at 0.32 eV. That figure doesn't count as a value. As the potential relaxes it, a form of the interstitial has equivalent places 0.7 Å apart, which the search counts as one. No saddle was sought for the step between them, so if the path needs that step, the barrier may be higher. Every barrier, place, length and energy here, but the perfect crystal's, comes from structures that the learned potential relaxed and DFT didn't. Fixed settings of the search for hops, unless a run says otherwise: BFGS relaxes the defect's forms to 0.015 eV/Å or for 150 steps, whichever comes first. A band starts with 5 to 9 images between its ends, and has springs of 1 eV/Å² and the improved tangent. FIRE moves it to 0.3 eV/Å or for 25 steps, and then, with its top image climbing and looser limits for the others, to 0.04 eV/Å or for 80 steps. A band that passes a resting place is split there. A top image that hasn't settled is then moved on its own, by BFGS. A hop is given up if its ends relax to other places, if over 0.12 eV/Å is left on its top image, or if an atom jumps over 2.2 Å between images. In a larger cell BFGS relaxes each form and saddle to 0.01 eV/Å or for 110 steps, with a saddle kept from moving along its band. Any band still running 120 minutes into the search is stopped, and so is any relaxation at 180 minutes. Within one search, any second potential only recalculates the energies, with no atom moved, and its figures aren't given here."]}, "run_times": {"this_calculation": ["The learned potential PET-MAD, relaxations and nudged elastic bands for an interstitial's hops (65 atoms, at least 14 paths, minima and saddles relaxed again with 257 atoms): 52 min on 16 vCPUs (AMD EPYC).", "The learned potential PET-OMat, relaxations and nudged elastic bands for an interstitial's hops (65 atoms, at least 9 paths, minima and saddles relaxed again with 257 atoms): 18 min on 16 vCPUs (AMD EPYC).", "Together these used 18 vCPU-hours."]}}